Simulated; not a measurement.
{"formula": "LaLu3S6", "space_group": "P2_1/m", "property": "band gap", "method": {"name": "HSE06, without phonons or spin–orbit coupling, but for the values that name the coupling", "program": "dft", "known_error": "In our tests on 150 semiconductors to which it gave 1 to 4 eV, HSE06 missed the measured gap by 0.3 eV on average, and was up to about 1 eV too narrow in ionic ones."}, "structure": {"cell": {"a": 10.967, "b": 3.946, "c": 11.205, "beta": 109.06}, "sites": [["La", "2e", 0.0523, 0.25, 0.1974], ["Lu", "2e", 0.1614, 0.25, 0.589], ["Lu", "2e", 0.4468, 0.25, 0.3343], ["Lu", "2e", 0.6783, 0.25, 0.0002], ["S", "2e", 0.1234, 0.25, 0.9639], ["S", "2e", 0.3915, 0.25, 0.5555], ["S", "2e", 0.4778, 0.25, 0.1114], ["S", "2e", 0.7267, 0.25, 0.7684], ["S", "2e", 0.7994, 0.25, 0.2513], ["S", "2e", 0.9183, 0.25, 0.5893]], "relaxed_in": "r²SCAN", "starting_structure": "a calculated one from the Materials Project"}, "values": {"band_gap_eV": 1.78, "gap_type": "direct", "valence_top_at": "Γ", "conduction_bottom_at": "Γ", "least_direct_gap_eV": 1.78, "band_gap_with_spin_orbit_eV": 1.77}, "ground_state": {"method": "r²SCAN", "program": "dft", "energy_above_hull_meV_per_atom": 0, "band_gap_eV": 1.31, "magnetic_order": "none"}, "notes_on_the_results": {"notes": ["The gap with spin–orbit coupling is HSE06's, less the 0.01 eV that the coupling takes from the gap in r²SCAN on this structure."]}, "run_times": {"this_property": ["HSE06 single point with band energies (20 atoms, 48 k-points, bands at 2 k-points): 65 s on 32 vCPUs (AMD EPYC).", "r²SCAN+SOC single point with band energies (20 atoms, 24 k-points, with a search for the band edges over many further k-points): 48 s on 16 vCPUs (AMD EPYC).", "Together these used 47 vCPU-minutes.", "Of these, the runs added for a study of the band edges with spin–orbit coupling (methods run: r²SCAN+SOC) used 13 vCPU-minutes.", "A calculation may also rest on runs that weren't added for it."]}}